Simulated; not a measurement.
{"material": "amorphous In₆₄Sn₃₆ oxide", "nominal_atomic_percent": {"In": 23.88, "O": 62.69, "Sn": 13.43}, "how_its_cells_were_made": "The learned potential PET-MAD-S 1.6 cooled 6 melts of about 100 atoms (starting temperature 3600 to 4000 K) at 80 to 89 K/ps, with its pressure corrected to DFT's, to 45% of their starting temperature, and then to 300 K in a few ps. VASP, in r²SCAN+rVV10 without spin, then relaxed each glass's atoms and volume at 0 K. Springs kept the hot anions from pairing. So fast a quench leaves more disorder than a real glass has, and the composition may really crystallise or unmix.", "cell": "Number 6 of 6. One cell's values scatter about the glass's.", "atoms_in_the_cell": {"In": 24, "O": 64, "Sn": 14}, "structure": {"method": "A learned potential's quench, last relaxed in r²SCAN+rVV10 by our DFT code.", "cubic_cell_side_angstrom": 11.097, "positions_angstrom": {"In": [[10.39, 7.86, 4.83], [8.02, 10.05, 4.58], [1.75, 6.54, 3.27], [0.33, 2.47, 8.94], [6.8, 6.1, 3.95], [2.4, 8.22, 11.05], [5.72, 0.77, 3.58], [5.66, 2.71, 0.9], [2.39, 10.89, 9.14], [0.42, 1.59, 3.56], [1.87, 5.3, 9.36], [1.17, 4.54, 6.23], [8.53, 8.77, 7.58], [9.77, 11.07, 9.55], [7.58, 2.8, 9.48], [9.09, 5.31, 7.49], [7.58, 8.83, 10.62], [6.06, 3.82, 6.45], [0.67, 3.82, 1.25], [6.19, 6.05, 8.88], [3.27, 3.67, 3.49], [4.39, 5.9, 1.15], [5.11, 11.01, 10.49], [5.01, 8.86, 2.27]], "O": [[3.17, 7.64, 1.82], [5.74, 9.24, 0.33], [8.96, 10.37, 0.43], [3.61, 10.21, 3.13], [9.39, 1.94, 10.28], [7.65, 7.54, 8.98], [5.31, 5.14, 5.04], [10.73, 3.49, 2.99], [1.97, 6.33, 7.4], [10.12, 7.18, 7.15], [10.84, 6.44, 2.47], [7.03, 1.77, 2.37], [7.14, 5.55, 6.99], [7.66, 3.35, 0.51], [1.29, 9.18, 6.42], [2.76, 5.42, 4.9], [9.91, 0.95, 2.16], [1.62, 0.2, 4.9], [1.18, 8.36, 3.95], [9.62, 9.6, 5.89], [7.47, 2.62, 7.41], [7.97, 10.2, 9.01], [4.82, 4.11, 2.12], [5.49, 3.46, 9.92], [3.6, 1.41, 9.86], [8.13, 4.86, 9.42], [6.41, 9.96, 3.32], [0.64, 0.65, 9.96], [2.19, 3.58, 8.06], [4.56, 2.25, 6.96], [1.71, 0.88, 7.41], [10.66, 9.64, 8.28], [2.26, 4.95, 2.09], [3.25, 6.31, 10.5], [4.64, 0.93, 1.44], [6.89, 9.14, 6.23], [9.98, 1.18, 7.6], [2.18, 8.82, 9.07], [10.76, 4.1, 7.68], [1.29, 3.63, 10.45], [9.48, 9.15, 3.28], [0.32, 8.69, 0.67], [10.27, 0.99, 5.08], [8.64, 7.3, 0.54], [8.67, 6.63, 4.66], [8.91, 3.86, 5.33], [4.0, 10.64, 5.86], [3.03, 10.25, 0.12], [0.42, 6.81, 9.79], [4.56, 10.31, 8.58], [1.03, 10.81, 2.41], [0.1, 5.77, 4.89], [8.04, 5.1, 2.54], [3.96, 8.1, 5.41], [7.39, 0.89, 5.12], [4.23, 1.97, 4.29], [2.03, 2.19, 2.2], [10.09, 4.96, 0.38], [6.16, 5.98, 11.02], [4.89, 7.41, 7.73], [1.81, 2.87, 5.08], [5.61, 6.95, 2.6], [6.79, 1.13, 10.7], [4.59, 4.83, 7.78]], "Sn": [[3.05, 1.39, 5.88], [8.02, 5.3, 0.43], [3.94, 6.26, 6.35], [8.39, 1.4, 0.97], [8.8, 1.98, 6.03], [2.76, 0.35, 1.71], [2.59, 9.5, 4.78], [10.41, 10.07, 1.82], [10.57, 6.89, 0.53], [0.09, 10.89, 6.53], [5.06, 9.28, 6.97], [0.73, 7.96, 8.01], [9.68, 5.02, 3.74], [3.99, 2.98, 8.72]]}}, "density": {"method": "The volume that VASP's r²SCAN+rVV10 gave after the learned potential's quench.", "known_error": "It was 4% from the measured density (root mean square) in 45 oxide glasses and dense films.", "g_per_cm3": 6.61}, "thermal_conductivity": {"method": "Calculated by the harmonic theory of Allen and Feldman, in r²SCAN+rVV10 without spin, by our plane-wave PAW DFT code. That relaxed the cell's atoms again at its volume, to 0.003 eV/Å, and found its force constants by perturbation theory, at 500 eV and Γ. They were interpolated to 4×4×4 wavevectors, with the long-ranged forces of the Born charges. A mode's diffusivity sums its couplings to the others by the heat flux, and we gave that sum's delta function a Gaussian's standard deviation of 0.99 meV, which is four spacings of the lower half of the modes. The modes have Bose–Einstein statistics, and the structure is frozen at every temperature. Anharmonicity, the long free paths of sound waves, any electrons' heat and a film's interfaces are left out.", "known_error": "It usually reads low, and it failed its check on films. For about 55 bulk oxide glasses at room temperature, it gave a median 0.8 of the measured value, and 0.65 to 1.1 for eight in ten. About a quarter of those were measured as diffusivities, which we multiplied by our own heat capacities. For 19 oxide and nitride films the median was 0.8 too, but that range was 0.5 to 1.6, and it predicted the changes between one laboratory's films no better than assuming none. In–Zn and In–Ga–Zn oxides read 0.45 to 0.75, and no oxide of Hf or Zr could be checked. Other temperatures are nearly unchecked, and the cold values can be much lower still, as Si₃N₄'s was at 100 K.", "at_300_k_w_per_m_k": 0.76, "along_x_y_and_z_at_300_k_w_per_m_k": [0.737, 0.801, 0.742], "by_temperature_w_per_m_k": {"100 K": 0.427, "150 K": 0.56, "200 K": 0.652, "250 K": 0.716, "300 K": 0.76, "400 K": 0.814, "500 K": 0.843, "600 K": 0.86}}, "dielectric_response": {"method": "Perturbation theory in r²SCAN+rVV10 by our DFT code, on a shifted 2×2×2 mesh, with the ions' part from the harmonic modes at Γ. One soft mode can dominate that part in a cell.", "known_error": "These weren't themselves checked against measurements. In 356 oxide cells both constants were a median 2% above those of a method in VASP, whose static constant erred by about 25% against measured oxides. That one was 1.6 to 1.8 times too high for five of nine films with much La or Zr, and only 0.4 to 0.6 of the four highest measured constants, those of Nb₂O₅, SrTa₂O₆, LaLuO₃ and a bismuth borate.", "electronic_dielectric_constant": 4.35, "static_dielectric_constant": 15.0, "mean_born_charges_e": {"In": 3.28, "O": -2.11, "Sn": 4.02}}, "run_times": ["r²SCAN+rVV10 relaxation, perturbation theory with a field and Allen–Feldman sums in our DFT code (102 atoms): 848 s on 16 vCPUs (AMD EPYC)."]}